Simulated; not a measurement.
{"formula": "RbAmO2", "space_group": "R-3m", "property": "electric field gradients and quadrupole couplings", "method": {"name": "r²SCAN", "program": "dft", "known_error": "In our tests on 74 crystals, none a known magnet or with a U, 83 quadrupole couplings lay typically 10% from the measured ones, but small ones can be far off, and in four salts with nearly degenerate d orbitals Fe's Mössbauer splittings were mostly 1.6 to 3 times too large."}, "notes": ["The gradients are for atoms at rest. Vzz is the tensor's principal value of largest size. A coupling is the size of eQVzz/h, for the isotope's tabulated quadrupole moment Q (Stone, IAEA, INDC(NDS)-0833, 2021).", "Spin–orbit coupling is left out, which can move the gradients at and beside Am. In our tests it moved some heavy elements' by next to nothing, and Bi's in Bi₂Se₃ by over half.", "The gradients are those of the magnetic state, whose order, uneven filling of the orbitals or slight distortion can give a site a gradient or an asymmetry that the structure's symmetry forbids. Where it makes a site's atoms differ, the largest is given. An NQR line leaves out the hyperfine field of that order, which would split it.", "The remaining notes are on the crystal's structure and ground state.", "Nearly all the compounds of Am from which the hull is built are copies of like elements' compounds, so a missing competing phase is likelier than usual.", "A partly filled 5f shell has several states in r²SCAN, and a calculation can end in one that is up to 0.1 eV per atom above the lowest, with another gap and another ranking of the magnetic orders. In our tests against measurement, r²SCAN bound trivalent americium too weakly, by about 0.8 eV for each Am atom, and tetravalent by 0.4. So it can make americium divalent where it really isn't.", "The ground state's moments on americium are the spins alone, without the orbital moments that spin–orbit coupling brings. In trivalent americium, the usual kind, the orbital moment cancels the spin, so americium may really have no moment.", "r²SCAN puts the filled 5f levels of americium too high and the empty ones too low, so the real gap may be much wider than r²SCAN's, as it was by 1.5 to 2 eV in our tests of three dioxides.", "r²SCAN can choose the wrong magnetic order, or give one to a crystal that really has none."], "caution": "The crystal's structure or ground state is in some doubt; see the notes after the results.", "structure": {"cell": {"a": 3.631, "c": 19.381}, "sites": [["Rb", "3a", 0, 0, 0], ["Am", "3b", 0, 0, 0.5], ["O", "6c", 0, 0, 0.2258]], "relaxed_in": "r²SCAN", "starting_structure": "a guess, made by putting other elements into another crystal's structure, with its cell estimated from like compounds, by learned potentials and a fit to DFT's volumes"}, "values": {"sites": {"Rb": {"Vzz_1e21_V_per_m2": -9.94, "asymmetry": 0.0, "Vzz_axis": "along c", "isotope": "87Rb", "quadrupole_coupling_size_MHz": 32.1, "highest_NQR_line_MHz": 16.0}, "Am": {"Vzz_1e21_V_per_m2": null}, "O": {"Vzz_1e21_V_per_m2": 1.2, "asymmetry": 0.0, "isotope": "17O", "quadrupole_coupling_size_MHz": 0.743, "highest_NQR_line_MHz": 0.223}}}, "ground_state": {"method": "r²SCAN", "program": "dft", "energy_above_hull_meV_per_atom": 0, "magnetic_order": "ferromagnetic", "kind_of_order_is_decided_in_this_method": false}, "notes_on_the_results": {"notes": ["In 10²¹ V/m², Vzz comes out as +46.1 (asymmetry 0.00) at Am. That isn't given as a value, since the f shell may be partly filled, and this calculation can't be relied on for which of its orbitals are filled.", "The remaining notes are on the crystal's structure and ground state.", "The magnetic order is undecided, since the lowest states are too close to rank with confidence."]}, "run_times": {"this_property": ["r²SCAN single point with electric field gradients, 2 runs (4 atoms, spin-polarised): 23 s (6,125 k-points) and 63 s (16,384 k-points) on 16 vCPUs (AMD EPYC)."]}}